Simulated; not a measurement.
{"formula": "Sc5CS4", "space_group": "I4/m", "property": "electric field gradients and quadrupole couplings", "method": {"name": "r²SCAN", "program": "dft", "known_error": "In our tests on 74 crystals, 83 quadrupole couplings of various elements lay typically 10% from the measured ones, and within 25% four times in five, though small ones can be far off."}, "notes": ["The gradients are for atoms at rest. Vzz is the tensor's principal value of largest size. A coupling is the size of eQVzz/h, for the isotope's tabulated quadrupole moment Q (Stone, IAEA, INDC(NDS)-0833, 2021). A site's number counts its element's sites in the structure's order."], "caution": "Some of these results are doubtful; see the notes after them.", "values": {"sites": {"Sc1": {"Vzz_1e21_V_per_m2": -2.3, "asymmetry": 0.0, "Vzz_axis": "along c (towards a neighbouring C)", "isotope": "45Sc", "quadrupole_coupling_size_MHz": 12.3, "highest_NQR_line_MHz": 2.63}, "Sc2": {"Vzz_1e21_V_per_m2": -2.21, "asymmetry": 0.12, "Vzz_axis": "at right angles to c (towards a neighbouring C)", "isotope": "45Sc", "quadrupole_coupling_size_MHz": 11.7, "highest_NQR_line_MHz": 2.51}, "C": {"Vzz_1e21_V_per_m2": 1.61, "asymmetry": 0.0}, "S": {"Vzz_1e21_V_per_m2": 1.24, "asymmetry": 0.35, "isotope": "33S", "quadrupole_coupling_size_MHz": 2.08, "highest_NQR_line_MHz": 1.06}}}, "structure": {"cell": {"a": 8.11, "c": 5.118}, "sites": [["Sc", "2a", 0, 0, 0], ["Sc", "8h", 0.2343, 0.41, 0], ["C", "2b", 0, 0, 0.5], ["S", "8h", 0.0947, 0.697, 0]], "relaxed_in": "r²SCAN", "starting_structure": "a calculated one from the Open Quantum Materials Database"}, "ground_state": {"method": "r²SCAN", "program": "dft", "energy_above_hull_meV_per_atom": 23, "magnetic_order": "none"}, "notes_on_the_results": {"notes": ["At C and S, a coarser mesh of k-points may change the gradient by up to a quarter, or by 0.04 × 10²¹ V/m² where it is small."]}, "run_times": {"this_property": ["r²SCAN single point with electric field gradients, 2 runs (10 atoms): 10 s (1,215 k-points) and 15 s (2,592 k-points) on 16 vCPUs (AMD EPYC)."]}}